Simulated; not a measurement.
{"material": "amorphous Si₈₅Al₁₅ oxide", "nominal_atomic_percent": {"Al": 5.13, "O": 65.81, "Si": 29.06}, "how_its_cells_were_made": "The learned potential PET-MAD-S 1.6 cooled 6 melts of about 100 atoms (starting temperature 4300 to 4500 K) at 94 to 99 K/ps, with its pressure corrected to DFT's, to 45% of their starting temperature, and then to 300 K in a few ps. VASP, in r²SCAN+rVV10 without spin, then relaxed each glass's atoms and volume at 0 K. Springs kept the hot anions from pairing. So fast a quench leaves more disorder than a real glass has, and the composition may really crystallise or unmix.", "cell": "Number 3 of 6. One cell's values scatter about the glass's.", "atoms_in_the_cell": {"Al": 6, "O": 67, "Si": 29}, "structure": {"method": "A learned potential's quench, last relaxed in r²SCAN+rVV10 by our DFT code.", "cubic_cell_side_angstrom": 11.331, "positions_angstrom": {"Al": [[10.12, 5.21, 5.97], [6.03, 3.7, 4.7], [4.08, 2.21, 6.84], [8.73, 9.1, 1.26], [3.91, 9.53, 11.17], [10.69, 0.56, 9.75]], "O": [[6.16, 2.92, 3.19], [8.75, 7.53, 2.01], [7.97, 10.25, 2.32], [2.56, 8.52, 9.87], [2.9, 9.86, 5.79], [0.31, 8.5, 8.27], [6.94, 6.08, 0.74], [9.17, 2.24, 7.69], [9.81, 6.54, 4.69], [2.81, 6.22, 2.92], [9.87, 9.26, 4.65], [0.45, 10.3, 10.19], [8.02, 8.88, 11.02], [8.83, 5.08, 2.56], [5.42, 4.57, 10.33], [2.15, 6.39, 8.31], [0.02, 6.24, 6.89], [3.27, 9.13, 1.36], [5.55, 1.95, 9.88], [4.62, 7.04, 8.75], [1.78, 3.81, 10.03], [6.58, 10.93, 10.27], [3.95, 0.58, 7.25], [7.28, 0.5, 4.38], [4.27, 4.5, 4.27], [6.88, 3.51, 0.79], [1.76, 3.97, 3.67], [4.4, 3.42, 8.06], [10.52, 0.63, 0.13], [8.94, 4.81, 7.09], [5.27, 6.89, 3.77], [6.63, 5.26, 5.22], [9.81, 0.32, 3.65], [1.31, 10.83, 1.33], [9.71, 0.02, 6.27], [1.84, 4.54, 1.16], [0.61, 10.93, 5.09], [2.85, 2.77, 5.78], [0.34, 1.78, 9.03], [8.11, 1.58, 2.12], [3.1, 6.06, 10.72], [10.43, 9.41, 1.06], [5.33, 8.68, 10.82], [7.29, 0.59, 7.03], [6.76, 8.67, 8.67], [2.04, 10.43, 8.17], [1.58, 9.07, 3.47], [4.44, 9.4, 7.78], [4.04, 11.21, 10.81], [9.41, 7.9, 6.81], [0.92, 4.0, 7.63], [5.75, 1.18, 1.04], [2.84, 11.07, 3.41], [10.43, 4.23, 4.6], [4.83, 5.08, 1.68], [6.97, 3.6, 8.34], [7.66, 2.89, 5.74], [9.93, 6.69, 9.11], [2.31, 5.36, 5.84], [10.53, 4.13, 9.61], [5.65, 7.46, 6.44], [9.37, 5.64, 0.11], [7.57, 7.8, 4.83], [0.11, 5.81, 2.69], [0.54, 6.05, 10.74], [5.44, 2.15, 5.65], [9.38, 11.26, 8.84]], "Si": [[10.35, 10.81, 4.91], [8.88, 0.64, 7.5], [6.72, 9.29, 10.22], [0.53, 3.34, 9.09], [3.37, 10.45, 7.23], [11.27, 10.62, 0.53], [5.45, 8.15, 7.88], [10.38, 5.62, 10.25], [6.91, 1.38, 5.66], [1.32, 9.41, 9.14], [1.49, 5.45, 7.21], [10.53, 7.43, 7.85], [6.28, 6.82, 5.08], [3.19, 6.99, 9.41], [1.98, 10.26, 4.55], [2.3, 9.98, 2.28], [8.15, 3.44, 7.27], [8.29, 0.28, 3.07], [6.69, 2.28, 1.82], [9.11, 7.97, 5.19], [1.83, 5.09, 11.0], [10.11, 5.35, 3.48], [5.46, 0.65, 10.84], [5.56, 3.39, 9.18], [4.36, 5.75, 3.07], [2.77, 4.07, 4.92], [8.44, 6.14, 1.34], [1.6, 5.17, 2.61], [5.97, 4.81, 0.51]]}}, "density": {"method": "The volume that VASP's r²SCAN+rVV10 gave after the learned potential's quench.", "known_error": "It was 4% from the measured density (root mean square) in 45 oxide glasses and dense films.", "g_per_cm3": 2.34}, "thermal_conductivity": {"method": "Calculated by the harmonic theory of Allen and Feldman, in r²SCAN+rVV10 without spin, by our plane-wave PAW DFT code. That relaxed the cell's atoms again at its volume, to 0.003 eV/Å, and found its force constants by perturbation theory, at 500 eV and Γ. They were interpolated to 4×4×4 wavevectors, with the long-ranged forces of the Born charges. A mode's diffusivity sums its couplings to the others by the heat flux, and we gave that sum's delta function a Gaussian's standard deviation of 1.5 meV, which is four spacings of the lower half of the modes. The modes have Bose–Einstein statistics, and the structure is frozen at every temperature. Anharmonicity, the long free paths of sound waves, any electrons' heat and a film's interfaces are left out.", "known_error": "It usually reads low, and it failed its check on films. For about 55 bulk oxide glasses at room temperature, it gave a median 0.8 of the measured value, and 0.65 to 1.1 for eight in ten. About a quarter of those were measured as diffusivities, which we multiplied by our own heat capacities. For 19 oxide and nitride films the median was 0.8 too, but that range was 0.5 to 1.6, and it predicted the changes between one laboratory's films no better than assuming none. In–Zn and In–Ga–Zn oxides read 0.45 to 0.75, and no oxide of Hf or Zr could be checked. Other temperatures are nearly unchecked, and the cold values can be much lower still, as Si₃N₄'s was at 100 K.", "at_300_k_w_per_m_k": 0.898, "along_x_y_and_z_at_300_k_w_per_m_k": [0.818, 0.727, 1.15], "by_temperature_w_per_m_k": {"100 K": 0.45, "150 K": 0.623, "200 K": 0.743, "250 K": 0.831, "300 K": 0.898, "400 K": 0.99, "500 K": 1.05, "600 K": 1.09}}, "dielectric_response": {"method": "Perturbation theory in r²SCAN+rVV10 by our DFT code, on a shifted 2×2×2 mesh, with the ions' part from the harmonic modes at Γ. One soft mode can dominate that part in a cell.", "known_error": "These weren't themselves checked against measurements. In 356 oxide cells both constants were a median 2% above those of a method in VASP, whose static constant erred by about 25% against measured oxides. That one was 1.6 to 1.8 times too high for five of nine films with much La or Zr, and only 0.4 to 0.6 of the four highest measured constants, those of Nb₂O₅, SrTa₂O₆, LaLuO₃ and a bismuth borate.", "electronic_dielectric_constant": 2.23, "static_dielectric_constant": 4.28, "mean_born_charges_e": {"Al": 2.63, "O": -1.6, "Si": 3.16}}, "run_times": ["r²SCAN+rVV10 relaxation, perturbation theory with a field and Allen–Feldman sums in our DFT code (102 atoms): 513 s on 16 vCPUs (AMD EPYC)."]}